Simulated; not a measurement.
{"formula": "Nb2Fe3Ir", "space_group": "R-3m", "property": "altermagnetism and spin splitting", "method": {"name": "r²SCAN", "program": "dft", "known_error": "Its classing of a given order agreed with a second analysis for all 137 antiferromagnets in our tests, so it is as sure as the calculated order and structure."}, "notes": ["The values leave out spin–orbit coupling.", "The remaining notes are on the crystal's structure and ground state.", "r²SCAN puts the magnetic metals Cr, Fe and Co too low in energy beside many of their compounds, so one that has been made can seem unstable, most of all where that element is among its competing phases.", "r²SCAN can give a metal moments that are too large, or that the real one lacks, and can choose the wrong order."], "structure": {"cell": {"a": 4.88, "c": 12.518}, "sites": [["Nb", "6c", 0, 0, 0.3734], ["Fe", "9d", 0.5, 0, 0.5], ["Ir", "3a", 0, 0, 0]], "relaxed_in": "r²SCAN", "starting_structure": "a calculated one from the Alexandria database"}, "values": {"is_altermagnet": false, "largest_spin_moment_within_a_sphere_μB": 2.73}, "ground_state": {"method": "r²SCAN", "program": "dft", "energy_above_hull_meV_per_atom": 55, "magnetic_order": "antiferromagnetic"}, "notes_on_the_results": {"notes": ["In the calculated order, spins are parallel out to 4.23 Å, and opposed in all of the Fe–Fe pairs at 4.40 Å and in none at 4.88 Å. The real crystal's pattern can be another.", "It isn't an altermagnet, since a translation takes one spin's atoms to the other's, which makes the two spins' bands the same at every k-point. None of the orders that were searched is one."]}}